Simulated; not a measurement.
{"reaction": "[La(C₆H₅O₂)(H₂O)₇]²⁺ ⇌ [La(C₆H₄O₂)(H₂O)₆]⁺ + H₂O + H⁺", "what": "Loss of a proton from La(III) with 1 × catecholate, at a net charge of +2", "ligand": {"name": "catecholate", "as_a_neutral_molecule": "C₆H₆O₂", "SMILES_without_its_movable_protons,_and_with_its_donors_numbered": "[O-:1]c1ccccc1[O-:2]"}, "about": "An equilibrium in water at 25 °C and infinite dilution, of the sort that decides what wet etches, cleans and polishes dissolve and keep in solution. A complex here has one central atom, and is given in its lowest form found, with whatever number of bound waters that has. Ions and ligands are crossed to fill series, so many of these species would really precipitate, polymerise or react further, or form too slowly to be seen, and none of that is considered.", "series": ["Loss of a proton from M(III) with 1 × catecholate, at a net charge of +2", "Loss of a proton from La(III) with 1 × L, at a net charge of +2", "Loss of a proton from La(III) with n × catecholate, at a net charge of +4 − 2n", "Loss of a proton from La(III) with 1 × catecholate, at a net charge of q"], "method": {"solvent": "There are two models of the water, both inside a continuum. The fuller one gives each solute 12 explicit outer waters, beyond any that are bound to its centre. The other has no outer waters. The continuum has no hydrogen bonds, and hydrates small or highly charged ions too weakly, so without outer waters a reaction that neutralises charge is often too favourable by many powers of ten.", "structures": "The learned potential OrbMol-v2, with a cheap continuum and corrections from DFT, searched the number of bound waters, the donors, the protons' places, the shape and the conformation. The lowest forms were then relaxed in B3LYP-D4 by PySCF, in C-PCM water with SMD's radii, with def2-SVP on H to F, def2-TZVP on heavier atoms (less the main groups' f functions), and diffuse functions on N, chalcogens and halogens. They were ranked by their free energy in ωB97M-V, the main method, less 8 kJ/mol for each bound water, which is our estimate of its gain from outer waters. The lowest was given outer waters, as were any close second and any likely form with one or two more bound waters, which may last only among outer ones. The lowest of those was then taken, by that method and the potential's vibrations, or by DFT's own where those were in doubt. It's used in every method. The model with no outer waters uses the form from which that cluster was begun, which needn't be its own lowest. Except under its clusters, a species is described below as it is with no outer waters.", "outer_waters": "The learned potential searched about 250 arrangements of the outer waters on that form, and B3LYP-D4 relaxed the whole of the likeliest cluster in which the solute keeps its protons and ligands. Its vibrations are from one-sided differences of DFT's forces, less the potential's estimate of their anharmonic error. A solute X has the chemical potential of X(H₂O)₁₂, less that of (H₂O)₁₂ at a twelfth of the liquid's concentration. One minimum so stands for the liquid's many arrangements. Bound waters may come off as it relaxes, which leaves more than 12 outer ones, and those further ones are subtracted at water's own chemical potential. The solute's conformation isn't searched again among the waters, so it may keep an inner hydrogen bond that they would really open. A free ligand, or an ion with only water's ligands, usually has the mean of two or three independent searches. Any CCSD(T) value with outer waters is ωB97M-V's, plus what CCSD(T) changes in the reaction without them, in which each proton is for this counted as H₃O⁺ less H₂O. There is none if a species has another form among the waters.", "free_energies": "All methods share the terms for nuclear motion: a rigid rotor with B3LYP-D4's unscaled harmonic vibrations, from differences of its forces, with Grimme's free-rotor entropy for modes under about 100 cm⁻¹. Small imaginary wavenumbers, which waters' nearly free turns often give, count as real. The terms include the spin's multiplicity and the symmetry number, which for a complex and its clusters is that of its donors on the nearest ideal polyhedron, halved if it's chiral and its ligand isn't. A linear complex has the whole molecule's, if that is larger. Other forms, conformers and orbital degeneracy aren't counted. Solutes are at 1 mol/L, and water is the pure liquid.", "stand_ins": "So it searched again, with a closed-shell element standing in for the centre, for the forms and outer waters of [La(C₆H₅O₂)(H₂O)₈]²⁺, and for the forms and outer waters of [La(C₆H₄O₂)(H₂O)₇]⁺. DFT relaxed both results with the real element, and the second was taken if it was clearly lower or a new form.", "energies": "Final energies are single points by PySCF, in the def2-TZVPD basis with density fitting, in SMD's continuum of water at 25 °C, with SMD18's radii for Br and I and at least 2 Å for each metal. Elements past Kr have def2's scalar-relativistic core potentials, and there is no other relativity, no spin–orbit coupling and no counterpoise correction. The second continuum is C-PCM, with 1.2 times the van der Waals radii (1.32 Å for H, and at least 2.4 Å for metals) and no surface tensions. The values in a vacuum are on the same structures. There most ions with two or more negative charges don't bind their last electrons, which only the basis holds in.", "water": "With outer waters, a water molecule's chemical potential is the step from (H₂O)₁₂ to (H₂O)₁₃, by the means of about 16 searches of each. Without them, it's that of one molecule in the continuum, at 55.34 mol/L.", "protons": "With outer waters, the proton's chemical potential is calculated, as the step from (H₂O)₁₂ to H⁺(H₂O)₁₂. Without them it isn't calculated: its hydration free energy is −1112.5 kJ/mol, which Tissandier and colleagues derived from measurements (as given by Kelly, Cramer and Truhlar, J. Phys. Chem. B 111, 408).", "properties": "Charges, spins and Wiberg's bond orders are of ωB97M-V's orbitals in SMD, in intrinsic atomic orbitals that are built on the free atoms' Hartree–Fock orbitals. The frontier levels are that calculation's too, where the lowest empty one is often a diffuse state, and the dipole is about the centre of mass.", "tests": "Of 464 species that were searched again with twice the starts, 13 came out over 14 kJ/mol lower with outer waters, which is 2.5 powers of ten in a constant, and 13 as much higher. The largest fall was 25 kJ/mol. Of 925 searches of outer waters on ions that had several, 1 ended over 25 kJ/mol above their middle one, or the lower of two. Such a stray is left out, but wouldn't be noticed in a complex with a ligand, which nearly always has only one. In 189 reactions with no outer waters, ωB97M-V/def2-QZVPPD was 2.9 kJ/mol from the main method on average (4.2% of their free energies' mean size). In 189 reactions with no outer waters, ωB97M-V by Psi4 was 0.9 kJ/mol from the main method on average (1.3% of their free energies' mean size).", "runs": "The runs below include those on rival forms, whose warnings needn't apply to the forms that are used."}, "results": [{"model": "with 12 outer waters", "equation": "[La(C₆H₅O₂)(H₂O)₇]²⁺ ⇌ [La(C₆H₄O₂)(H₂O)₆]⁺ + H₂O + H⁺", "known_error": "Against 183 pKa values of complexes and oxoacids that were measured, or follow from measured constants, ωB97M-V's values with 12 outer waters were 1.6 powers of ten off on average (26% of their mean size), with a mean error of −0.3. The other methods' average misses were: PBE0-D3(BJ) 2.2, r²SCAN-D4 2.6, CCSD(T) 2.1 (on 81). Between like-charged cases that differ only in the ion or the ligand, the 1548 changes were off by 55% of their measured mean size, and 90% of the 1221 of a power of ten or more had the right sign. Within one oxidation state, the 563 changes were off by 80% of their measured mean size, and 85% of the 362 of a power of ten or more had the right sign. The check of ωB97M-V, whose marks were 2 powers of ten, 50% and 85%, was missed. For the 27 with this case's charges, the mean error was −0.4, with a standard deviation of 1.6. Too few have this ion or this ligand to give an error for those.", "scatter": "Independent searches of one solute's outer waters scatter by about 6 kJ/mol, which here is a standard deviation of about 1.4 in the value.", "pKa": {"ωB97M-V": 4.1, "PBE0-D3(BJ)": 2.3, "r²SCAN-D4": 1.1}, "agreement": "The 3 methods agree in sign, and span 3.0, or 73% of ωB97M-V's value. They share the structures and the model of the water, whose errors aren't in that spread."}, {"model": "with no outer waters", "equation": "[La(C₆H₅O₂)(H₂O)₈]²⁺ ⇌ [La(C₆H₄O₂)(H₂O)₇]⁺ + H₂O + H⁺", "known_error": "Against 184 pKa values of complexes and oxoacids that were measured, or follow from measured constants, ωB97M-V's values with no outer waters were 3.7 powers of ten off on average (61% of their mean size), with a mean error of −1.6. The other methods' average misses were: PBE0-D3(BJ) 3.7, r²SCAN-D4 3.6, LC-ωPBE-D3(BJ) 3.8, CCSD(T) 4.3 (on 98). Between like-charged cases that differ only in the ion or the ligand, the 1583 changes were off by 91% of their measured mean size, and 87% of the 1256 of a power of ten or more had the right sign. Within one oxidation state, the 564 changes were off by 118% of their measured mean size, and 85% of the 363 of a power of ten or more had the right sign. The check of ωB97M-V, whose marks were 2 powers of ten, 50% and 85%, was missed. For the 27 with this case's charges, the mean error was −3.1, with a standard deviation of 2.6. Too few have this ion or this ligand to give an error for those.", "pKa": {"ωB97M-V": 5.0, "PBE0-D3(BJ)": 6.9, "r²SCAN-D4": 5.4, "LC-ωPBE-D3(BJ)": 7.2}, "agreement": "The 4 methods agree in sign, and span 2.2, or 44% of ωB97M-V's value. They share the structures and the model of the water, whose errors aren't in that spread.", "in_another_continuum": {"ωB97M-V in C-PCM": 2.0}}], "free_energy's_parts_kJ_per_mol": {"ωB97M-V energy in a vacuum": 798.9, "ωB97M-V SMD solvation": 426.0, "the protons' cited hydration": -1112.5, "B3LYP-D4 nuclear motion, with spin and symmetry": -83.7, "total with no outer waters": 28.7, "ωB97M-V change to the model with outer waters": -5.0, "total with 12 outer waters": 23.7}, "species": [{"species": "[La(C₆H₅O₂)(H₂O)₈]²⁺", "spin": "singlet", "coordination_number": 9, "shape": "tricapped trigonal prismatic", "bonds_to_the_centre": [{"donor": "phenolic O of C₆H₅O₂", "B3LYP-D4_lengths_Å": [2.422], "ωB97M-V_bond_orders": [0.44]}, {"donor": "H₂O", "B3LYP-D4_lengths_Å": [2.649, 2.651, 2.668, 2.672, 2.673, 2.69, 2.691, 2.879], "ωB97M-V_bond_orders": [0.25, 0.25, 0.24, 0.24, 0.23, 0.23, 0.23, 0.16]}], "ωB97M-V_charges_e": {"La": 1.7, "C₆H₅O₂": -0.57, "H₂O, on average": 0.11}, "the_ligands'_movable_protons_are_on": {"phenolic O": 1}, "most_positive_proton": {"on": "O", "ωB97M-V_charge_e": 0.426, "B3LYP-D4_bond_length_Å": 0.97}, "ωB97M-V_levels_eV": {"highest filled": -7.887, "lowest empty": 0.305}, "ωB97M-V_dipole_D": 14.83, "ωB97M-V_SMD_solvation_energy_kJ_per_mol": -900.6, "B3LYP-D4_zero_point_energy_kJ_per_mol": 758.6, "symmetry_number": 1, "searched": {"relaxations by the learned potential": 352, "constitutions ranked by DFT": 46, "forms that DFT began to relax": 18}, "other_forms": [{"form": "[La(C₆H₅O₂)(H₂O)₆]²⁺", "spin": "singlet", "shape": "dodecahedral", "donors": {"phenolic OH of C₆H₅O₂": 1, "phenolic O of C₆H₅O₂": 1, "H₂O": 6}, "the_ligands'_movable_protons_are_on": {"phenolic O, bound to the centre": 1}, "free_energy_above_it_with_no_outer_waters_kJ_per_mol": {"ωB97M-V": -21.5, "PBE0-D3(BJ)": -22.1, "r²SCAN-D4": -15.4, "LC-ωPBE-D3(BJ)": -29.8}}, {"form": "[La(C₆H₅O₂)(H₂O)₇]²⁺", "spin": "singlet", "shape": "square antiprismatic", "donors": {"phenolic O of C₆H₅O₂": 1, "H₂O": 7}, "the_ligands'_movable_protons_are_on": {"phenolic O": 1}, "free_energy_above_it_with_no_outer_waters_kJ_per_mol": {"ωB97M-V": -5.9, "PBE0-D3(BJ)": -8.0, "r²SCAN-D4": -3.5, "LC-ωPBE-D3(BJ)": -10.3}}], "B3LYP-D4_harmonic_wavenumbers_cm⁻¹": "16i 29 36 44 50 61 70 71 74 82 86 94 100 102 114 114 122 127 134 137 146 163 182 187 192 196 198 208 220 226 229 233 240 248 268 289 294 306 320 322 338 345 351 358 361 364 371 389 401 417 448 481 485 499 572 579 607 707 741 753 759 767 788 874 881 952 995 1054 1107 1146 1168 1236 1290 1324 1374 1481 1528 1558 1561 1564 1569 1572 1576 1593 1601 1622 1646 3167 3171 3183 3197 3409 3526 3550 3736 3753 3757 3761 3761 3765 3810 3811 3816 3825 3832 3837 3841 3842", "B3LYP-D4_atoms_Å": "La 0.000 0.000 0.000; O 1.615 1.685 0.649; C 2.277 2.241 1.652; C 3.685 2.336 1.657; C 4.381 2.944 2.707; C 3.686 3.480 3.795; C 2.288 3.395 3.823; C 1.599 2.788 2.775; O 0.218 2.673 2.793; H 4.224 1.920 0.800; H 5.472 3.000 2.671; H 4.218 3.960 4.620; H 1.718 3.800 4.664; O -0.133 -0.085 2.646; O -0.387 -2.644 -0.036; O 1.443 -0.714 -2.127; O 0.763 2.115 -1.799; O -1.486 2.128 0.638; O -1.605 0.025 -2.107; O 2.189 -1.330 0.820; O -2.513 -0.682 0.679; H -1.199 -2.947 -0.472; H 1.255 2.326 -0.970; H 1.599 0.135 -2.574; H -0.976 -0.427 2.979; H -1.483 2.797 -0.065; H -1.437 0.705 -2.778; H -2.930 0.102 1.071; H 2.038 -2.002 1.503; H -0.121 0.867 2.887; H 0.325 -3.172 -0.431; H 0.101 2.817 -1.893; H -2.607 -1.379 1.347; H -2.548 0.103 -1.892; H -0.936 2.508 1.357; H 2.325 -1.050 -1.904; H 2.807 -0.699 1.222; H -0.149 3.132 3.567", "forms_compared_with_outer_waters": {"about": "Each is from its own search, and as DFT left it. Their free energies are by ωB97M-V and the learned potential's vibrations, and are unsure by about 10 kJ/mol. ", "forms": [{"form": "[La(C₆H₅O₂)(H₂O)₇]²⁺", "spin": "singlet", "shape": "dodecahedral", "donors": {"phenolic O of C₆H₅O₂": 1, "H₂O": 7}, "the_ligands'_movable_protons_are_on": {"phenolic O": 1}, "free_energy_kJ_per_mol": 0}, {"form": "[La(C₆H₅O₂)(H₂O)₆]²⁺", "spin": "singlet", "shape": "square antiprismatic", "donors": {"phenolic OH of C₆H₅O₂": 1, "phenolic O of C₆H₅O₂": 1, "H₂O": 6}, "the_ligands'_movable_protons_are_on": {"phenolic O, bound to the centre": 1}, "free_energy_kJ_per_mol": 6}]}, "its_clusters_with_outer_waters": [{"its_form_in_this_cluster": {"form": "[La(C₆H₅O₂)(H₂O)₇]²⁺", "spin": "singlet", "shape": "dodecahedral", "donors": {"phenolic O of C₆H₅O₂": 1, "H₂O": 7}, "the_ligands'_movable_protons_are_on": {"phenolic O": 1}}, "hydrogen_bonds_given_to_the_outer_waters": 12, "hydrogen_bonds_taken_from_them": 7, "ωB97M-V_charge_on_them_e": 0.38, "B3LYP-D4_bonds_to_the_centre_Å": {"phenolic O of C₆H₅O₂": [2.425], "H₂O": [2.599, 2.616, 2.664, 2.672, 2.698, 2.711, 2.764]}, "ωB97M-V_chemical_potential_less_that_with_no_outer_waters_kJ_per_mol": -17.3}], "the_first_cluster's_B3LYP-D4_atoms_Å": "La 0.000 0.000 0.000; O 1.470 1.871 0.466; C 2.200 2.235 1.516; C 3.608 2.187 1.495; C 4.375 2.541 2.610; C 3.747 2.966 3.784; C 2.348 3.037 3.830; C 1.584 2.686 2.716; O 0.207 2.712 2.747; H 4.092 1.854 0.572; H 5.466 2.484 2.558; H 4.333 3.243 4.663; H 1.839 3.364 4.740; O 0.042 -0.045 2.663; O 0.067 -2.668 -0.145; O 1.244 -0.492 -2.228; O 1.355 3.571 -1.569; O -1.479 2.170 0.617; O -1.648 0.109 -2.029; O 2.522 -0.959 0.598; O -2.379 -0.987 0.847; H -0.738 -2.855 -0.686; H 1.435 2.956 -0.786; H 1.592 0.269 -2.749; H -0.650 -0.620 3.065; H -1.449 2.878 -0.077; H -1.324 0.493 -2.879; H -3.059 -0.283 0.945; H 2.647 -0.964 1.583; H -0.146 0.886 2.904; H 0.849 -2.937 -0.676; H 0.407 3.833 -1.562; H -2.284 -1.394 1.739; H -2.569 0.446 -1.928; H -0.924 2.500 1.359; H 1.918 -1.197 -2.204; H 3.092 -0.239 0.287; H -0.143 3.157 3.566; O 2.598 -0.768 3.310; H 3.109 0.036 3.495; H 1.664 -0.458 3.221; O 1.721 1.843 -3.551; H 1.633 2.548 -2.844; H 2.448 2.115 -4.131; O 2.548 -2.830 -1.355; H 2.790 -2.303 -0.559; H 3.221 -3.520 -1.451; O -2.371 -2.579 -1.419; H -2.602 -2.154 -0.563; H -2.105 -1.798 -1.946; O -1.711 -2.012 3.303; H -2.222 -2.287 4.078; H -1.084 -2.752 3.084; O 0.094 -3.784 2.368; H 0.122 -3.418 1.450; H 0.972 -3.604 2.737; O -0.846 3.931 4.887; H -1.814 3.982 4.830; H -0.673 3.457 5.717; O -4.188 1.145 -1.806; H -4.284 1.224 -0.825; H -4.919 0.585 -2.107; O -3.971 1.269 0.894; H -4.531 1.650 1.586; H -3.103 1.752 0.921; O -2.844 3.060 -3.353; H -2.159 2.503 -3.787; H -3.402 2.421 -2.859; O -0.838 1.378 -4.325; H 0.120 1.580 -4.170; H -0.883 0.918 -5.176; O -1.381 4.067 -1.334; H -1.947 3.761 -2.097; H -1.705 4.949 -1.097"}, {"species": "[La(C₆H₄O₂)(H₂O)₇]⁺", "spin": "singlet", "coordination_number": 9, "shape": "capped square antiprismatic", "bonds_to_the_centre": [{"donor": "phenolic O of C₆H₄O₂", "B3LYP-D4_lengths_Å": [2.473, 2.512], "ωB97M-V_bond_orders": [0.39, 0.34]}, {"donor": "H₂O", "B3LYP-D4_lengths_Å": [2.661, 2.665, 2.67, 2.687, 2.702, 2.741, 2.803], "ωB97M-V_bond_orders": [0.25, 0.24, 0.24, 0.23, 0.22, 0.2, 0.18]}], "ωB97M-V_charges_e": {"La": 1.67, "C₆H₄O₂": -1.37, "H₂O, on average": 0.1}, "most_positive_proton": {"on": "O", "ωB97M-V_charge_e": 0.425, "B3LYP-D4_bond_length_Å": 0.97}, "ωB97M-V_levels_eV": {"highest filled": -7.229, "lowest empty": 0.361}, "ωB97M-V_dipole_D": 19.81, "ωB97M-V_SMD_solvation_energy_kJ_per_mol": -443.8, "B3LYP-D4_zero_point_energy_kJ_per_mol": 659.1, "symmetry_number": 1, "searched": {"relaxations by the learned potential": 704, "constitutions ranked by DFT": 105, "forms that DFT began to relax": 19}, "other_forms": [{"form": "[La(C₆H₄O₂)(H₂O)₆]⁺", "spin": "singlet", "shape": "dodecahedral", "donors": {"phenolic O of C₆H₄O₂": 2, "H₂O": 6}, "free_energy_above_it_with_no_outer_waters_kJ_per_mol": {"ωB97M-V": 1.7, "PBE0-D3(BJ)": -0.4, "r²SCAN-D4": 4.2, "LC-ωPBE-D3(BJ)": -1.2}}, {"form": "[La(C₆H₄O₂)(H₂O)₅]⁺", "spin": "singlet", "shape": "capped octahedral", "donors": {"phenolic O of C₆H₄O₂": 2, "H₂O": 5}, "free_energy_above_it_with_no_outer_waters_kJ_per_mol": {"ωB97M-V": 0.5, "PBE0-D3(BJ)": -4.0, "r²SCAN-D4": 4.4, "LC-ωPBE-D3(BJ)": -6.6}}], "B3LYP-D4_harmonic_wavenumbers_cm⁻¹": "29 35 38 42 57 59 69 73 75 82 85 88 94 96 101 113 115 134 136 141 162 184 199 205 209 219 231 236 238 244 256 271 276 286 303 311 320 347 355 358 361 384 399 412 432 482 521 585 588 607 637 751 757 771 793 813 867 880 935 976 1044 1105 1140 1226 1285 1287 1347 1465 1510 1557 1562 1568 1569 1572 1572 1585 1606 1617 3154 3158 3169 3182 3333 3365 3567 3756 3760 3764 3764 3810 3811 3813 3835 3837 3841 3842", "B3LYP-D4_atoms_Å": "La 0.000 0.000 0.000; O -0.913 -1.989 1.233; C -0.157 -2.539 2.194; C -0.523 -3.710 2.875; C 0.293 -4.251 3.884; C 1.490 -3.616 4.223; C 1.873 -2.442 3.553; C 1.073 -1.885 2.541; O 1.407 -0.768 1.884; H -1.464 -4.197 2.602; H -0.015 -5.166 4.399; H 2.132 -4.028 5.007; H 2.809 -1.937 3.811; O -1.184 2.330 -0.547; O 0.101 0.415 -2.653; O 0.553 1.703 2.076; O -2.315 0.217 1.565; O -1.869 -1.531 -1.208; O 2.275 1.255 -0.576; O 1.525 -1.933 -1.021; H -1.943 2.562 0.011; H -1.505 2.413 -1.459; H 0.975 0.620 -3.020; H -0.236 -0.314 -3.197; H 1.218 2.388 1.911; H 1.055 0.902 2.372; H -2.024 -0.716 1.727; H -2.116 0.695 2.385; H -2.760 -1.155 -1.283; H -1.885 -2.092 -0.404; H 2.862 1.394 0.184; H 2.827 0.816 -1.242; H 1.705 -2.627 -0.366; H 1.158 -2.401 -1.788", "its_clusters_with_outer_waters": [{"its_form_in_this_cluster": {"form": "[La(C₆H₄O₂)(H₂O)₆]⁺", "spin": "singlet", "shape": "dodecahedral", "donors": {"phenolic O of C₆H₄O₂": 2, "H₂O": 6}}, "hydrogen_bonds_given_to_the_outer_waters": 11, "hydrogen_bonds_taken_from_them": 8, "ωB97M-V_charge_on_them_e": 0.12, "B3LYP-D4_bonds_to_the_centre_Å": {"phenolic O of C₆H₄O₂": [2.475, 2.492], "H₂O": [2.619, 2.651, 2.692, 2.713, 2.713, 2.731]}, "ωB97M-V_chemical_potential_less_that_with_no_outer_waters_kJ_per_mol": -38.4}], "the_first_cluster's_B3LYP-D4_atoms_Å": "La 0.000 0.000 0.000; O -0.723 -1.195 2.064; C 0.203 -1.522 2.988; C -0.123 -2.148 4.198; C 0.878 -2.490 5.124; C 2.214 -2.207 4.836; C 2.557 -1.580 3.627; C 1.571 -1.229 2.690; O 1.841 -0.635 1.526; H -1.174 -2.367 4.407; H 0.604 -2.978 6.064; H 3.000 -2.470 5.550; H 3.602 -1.356 3.394; O -1.977 1.763 -0.081; O -0.259 0.503 -2.672; O 0.374 2.098 1.679; O -2.966 0.002 2.926; O -2.222 -1.390 -0.704; O 2.186 1.197 -1.017; O 0.936 -2.250 -0.959; H -2.866 1.346 -0.047; H -1.922 2.302 -0.899; H 0.596 0.255 -3.086; H -0.929 -0.105 -3.062; H 0.555 2.800 1.000; H 1.200 1.996 2.177; H -2.141 -0.482 2.644; H -2.642 0.912 3.113; H -2.993 -0.882 -0.341; H -2.204 -2.223 -0.180; H 2.987 0.894 -0.522; H 2.318 0.888 -1.935; H 0.856 -3.037 -0.362; H 0.686 -2.531 -1.874; O -4.099 0.150 0.469; H -5.080 0.081 0.443; H -3.813 0.088 1.420; O -1.800 2.517 3.351; H -1.026 2.424 2.748; H -2.318 3.246 2.977; O 4.092 -0.063 0.446; H 4.761 0.306 1.040; H 3.290 -0.326 1.014; O 0.687 -4.292 0.832; H -0.263 -4.109 1.031; H 1.162 -3.971 1.615; O 3.590 -1.834 -1.673; H 3.960 -1.243 -0.983; H 2.698 -2.065 -1.323; O -1.857 -3.365 1.176; H -1.495 -2.536 1.624; H -2.558 -3.707 1.750; O -2.020 -1.473 -3.379; H -2.856 -1.436 -3.867; H -2.249 -1.535 -2.415; O 2.283 -0.306 -3.497; H 2.816 -0.010 -4.250; H 2.880 -0.862 -2.927; O 0.481 -2.657 -3.628; H 1.060 -1.892 -3.813; H -0.432 -2.301 -3.690; O -6.856 -0.044 0.285; H -7.321 0.675 0.742; H -7.211 -0.853 0.687; O -1.077 3.068 -2.330; H -0.762 2.185 -2.644; H -1.448 3.523 -3.100; O 0.979 3.642 -0.486; H 0.229 3.604 -1.119; H 1.537 2.878 -0.755"}], "run_times": ["a search by a learned potential, with no result as it ran out of memory: 1,132 s on 8 vCPUs (Intel Xeon).", "a search by a learned potential (OrbMol-v2, with a cheap continuum), with single points and forces by B3LYP-D4 in C-PCM water in PySCF (41 atoms): 1,130 s on 32 vCPUs (AMD EPYC).", "relaxation of the likeliest forms by B3LYP-D4 in C-PCM water, in PySCF, 5 runs (37 to 41 atoms): 235 to 3,098 s each on 16 vCPUs (AMD EPYC, Intel Xeon).", "a search by a learned potential (OrbMol-v2, with a cheap continuum and a closed-shell stand-in for the centre), with single points and forces by B3LYP-D4 in C-PCM water in PySCF, 3 runs (37 to 41 atoms): 1,911 to 3,072 s each on 8 vCPUs (AMD EPYC).", "a search by a learned potential (OrbMol-v2, with a cheap continuum), with single points by B3LYP-D4 in C-PCM water in PySCF (3 atoms): 18 s on 8 vCPUs (AMD EPYC).", "relaxation of the likeliest forms by B3LYP-D4 in C-PCM water, in PySCF (3 atoms): 17 s on 4 vCPUs (AMD EPYC).", "vibrations by B3LYP-D4 in C-PCM water, in PySCF (3 atoms): 5 s on 4 vCPUs (AMD EPYC).", "def2-TZVPD single points in PySCF, in four functionals in SMD water, and in ωB97M-V also in C-PCM and a vacuum, 2 runs (3 to 22 atoms): 11 to 961 s each on 4 vCPUs (AMD EPYC, Intel Xeon).", "def2-TZVPD single points in PySCF, in four functionals in SMD water, and in ωB97M-V also in C-PCM and a vacuum, 10 runs (28 to 38 atoms): 852 to 2,412 s each on 8 vCPUs (AMD EPYC, Intel Xeon).", "vibrations by B3LYP-D4 in C-PCM water, in PySCF, 3 runs (28 to 32 atoms): 1,204 to 1,906 s each on 16 vCPUs (AMD EPYC).", "vibrations by B3LYP-D4 in C-PCM water, in PySCF, 3 runs (34 to 38 atoms): 1,304 to 1,779 s each on 32 vCPUs (AMD EPYC, Intel Xeon).", "a search of outer waters by a learned potential (OrbMol-v2, with a cheap continuum), 3 runs (68 to 74 atoms): 1,740 to 2,229 s each on 32 vCPUs (AMD EPYC).", "relaxation with outer waters by B3LYP-D4 in C-PCM water, in PySCF, 6 runs (68 to 74 atoms): 1,250 to 2,561 s each on 32 vCPUs (AMD EPYC, Intel Xeon).", "a search of outer waters by a learned potential (OrbMol-v2, with a cheap continuum), with a closed-shell stand-in for the centre, 3 runs (68 to 74 atoms): 2,150 to 3,285 s each on 32 vCPUs (AMD EPYC).", "def2-TZVPD single points in PySCF, in three functionals in SMD water (68 atoms): 1,451 s on 32 vCPUs (AMD EPYC).", "def2-TZVPD single points in PySCF, in three functionals in SMD water, 2 runs (70 to 74 atoms): 1,403 to 1,820 s each on 60 vCPUs (AMD EPYC, Intel Xeon).", "vibrations with outer waters by B3LYP-D4 in C-PCM water, in PySCF, 10 runs (70 to 74 atoms): 3,040 to 7,680 s each on 32 vCPUs (AMD EPYC, Intel Xeon).", "a search by a learned potential (OrbMol-v2, with a cheap continuum), with single points and forces by B3LYP-D4 in C-PCM water in PySCF, 2 runs (37 to 40 atoms): 2,212 to 2,438 s each on 8 vCPUs (AMD EPYC)."]}